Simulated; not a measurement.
{"series": "A molecule breaks one of a surface atom's bonds (the proton's relay: none; the surface: amorphous Si₃N₄ with 4.3 F and 4.3 NH per nm²; the site: 1; the bond: to *N (a back bond); the atom's end groups: F₃; the atom's bonds to the solid: 1; the earlier steps: 2 × HF)", "what_changes": "the etchant", "about": "These values are gathered from the members' own records, and the series may have further members that aren't given here. A pair of members is compared in the methods that have both. The methods disagree on it if two put it in opposite orders, each by more than any stated margin, and it's otherwise too close to tell if one is within that margin. Signs are counted likewise. A percentage is null where the mean size is within the margin. Agreement between methods doesn't show that they're right.", "quantities": [{"quantity": "the barrier from the lowest earlier minimum on the surface to the saddle, in eV", "methods_and_checks": ["Plane-wave PAW DFT on slabs in VASP 6.6.1, with no zero-point terms. A learned potential proposed the structures, r²SCAN+rVV10 converged them, and any other method is a single point on those. Where 17 saddles from the same search were set against experiments, mostly for small molecules on silicon and metals, r²SCAN+rVV10's energy from the gas was off by 0.38 eV on average (70% of their mean size), and too low in 16. Against seven measured activation energies of eliminations from silanes, halodisilanes and germanes in the gas, r²SCAN+rVV10 with zero-point terms was off by 0.18 eV on average (8%), and missed our mark on the changes between like reactions (0.28 eV off, or about 100% of their mean size). On those molecules ωB97M-V (7%) and CCSD(T) (5%) met our marks. The highest step of one atom's removal didn't predict the measured activation energies of eight whole etches of Si and SiO₂, and missed our mark. Three of those, all by halogens or their atoms, had a stage for which no path to a stable product was found, and the other five were off by 0.8 eV on average (about 80%). These checks, and any counts of repeated searches, are from calculations in our DFT code, another code. The quickest 26 of 28 steps that were searched afresh in both codes had the same sort of outcome, though in one a search found only a part of the path. Their r²SCAN+rVV10 barriers and other energies differed by a mean 0.018 eV (under 2%), and by at most 0.05 eV but for two reaction energies (0.13 and 0.28 eV), whose searches probably found different products. The other 2 weren't compared. RPBE has no dispersion term, so can put a state that dispersion binds, as it does a large adsorbed molecule, far too high. The methods' agreement is therefore also counted without it."], "members": [{"member": "CF₄", "note": "Its own record lists a doubt.", "r²SCAN+rVV10": 3.52, "HSE06-D3(BJ)": 4.04, "rev-vdW-DF2": 3.37, "RPBE": 3.79}, {"member": "CHF₃", "note": "Its own record lists a doubt.", "r²SCAN+rVV10": 2.77, "HSE06-D3(BJ)": 3.04, "rev-vdW-DF2": 2.67, "RPBE": 3.02}, {"member": "CH₃F", "note": "Its own record lists a doubt.", "r²SCAN+rVV10": 2.67, "HSE06-D3(BJ)": 2.97, "rev-vdW-DF2": 2.58, "RPBE": 2.96}, {"member": "COF₂", "note": "Its own record lists a doubt.", "r²SCAN+rVV10": 2.02, "HSE06-D3(BJ)": 2.32, "rev-vdW-DF2": 1.99, "RPBE": 2.54}, {"member": "ClF₃", "note": "No path was found. A search for the etchant's first reaction there has a record of its own."}, {"member": "FNO", "note": "Its own record lists a doubt.", "r²SCAN+rVV10": 0.42, "HSE06-D3(BJ)": 0.58, "rev-vdW-DF2": 0.46, "RPBE": 0.62}, {"member": "F₂", "note": "No path was found. A search for the etchant's first reaction there has a record of its own."}, {"member": "HCl", "note": "Its own record lists a doubt.", "r²SCAN+rVV10": 0.95, "HSE06-D3(BJ)": 1.01, "rev-vdW-DF2": 0.95, "RPBE": 1.22}, {"member": "HF", "note": "Its own record lists a doubt.", "r²SCAN+rVV10": 1.07, "HSE06-D3(BJ)": 1.13, "rev-vdW-DF2": 1.02, "RPBE": 1.12}, {"member": "H₂O", "note": "Its own record lists a doubt.", "r²SCAN+rVV10": 1.33, "HSE06-D3(BJ)": 1.4, "rev-vdW-DF2": 1.27, "RPBE": 1.29}], "agreement": {"margin": 0.03, "all methods but RPBE": {"on_each_member's_sign": {"agree": 8, "disagree": 0}, "on_each_pair's_order": {"agree": 28, "disagree": 0}}, "all methods": {"on_each_member's_sign": {"agree": 8, "disagree": 0}, "on_each_pair's_order": {"agree": 27, "disagree": 1}}, "HSE06-D3(BJ) against r²SCAN+rVV10": {"on_each_member's_sign": {"agree": 8, "disagree": 0}, "on_each_pair's_order": {"agree": 28, "disagree": 0}, "mean_difference": 0.217, "mean_absolute_difference_as_percent_of_the_mean_size": 11.8, "mean_absolute_difference_in_changes_between_members_as_percent_of_their_mean_size": 14.4}, "rev-vdW-DF2 against r²SCAN+rVV10": {"on_each_member's_sign": {"agree": 8, "disagree": 0}, "on_each_pair's_order": {"agree": 28, "disagree": 0}, "mean_difference": -0.055, "mean_absolute_difference_as_percent_of_the_mean_size": 3.5, "mean_absolute_difference_in_changes_between_members_as_percent_of_their_mean_size": 5.6}, "RPBE against r²SCAN+rVV10": {"on_each_member's_sign": {"agree": 8, "disagree": 0}, "on_each_pair's_order": {"agree": 27, "disagree": 1}, "mean_difference": 0.226, "mean_absolute_difference_as_percent_of_the_mean_size": 12.8, "mean_absolute_difference_in_changes_between_members_as_percent_of_their_mean_size": 14.7}}}, {"quantity": "the largest rise on the whole way from the reactants to the products, any desorption included, in eV", "methods_and_checks": ["Plane-wave PAW DFT on slabs in VASP 6.6.1, with no zero-point terms. A learned potential proposed the structures, r²SCAN+rVV10 converged them, and any other method is a single point on those. Where 17 saddles from the same search were set against experiments, mostly for small molecules on silicon and metals, r²SCAN+rVV10's energy from the gas was off by 0.38 eV on average (70% of their mean size), and too low in 16. Against seven measured activation energies of eliminations from silanes, halodisilanes and germanes in the gas, r²SCAN+rVV10 with zero-point terms was off by 0.18 eV on average (8%), and missed our mark on the changes between like reactions (0.28 eV off, or about 100% of their mean size). On those molecules ωB97M-V (7%) and CCSD(T) (5%) met our marks. The highest step of one atom's removal didn't predict the measured activation energies of eight whole etches of Si and SiO₂, and missed our mark. Three of those, all by halogens or their atoms, had a stage for which no path to a stable product was found, and the other five were off by 0.8 eV on average (about 80%). These checks, and any counts of repeated searches, are from calculations in our DFT code, another code. The quickest 26 of 28 steps that were searched afresh in both codes had the same sort of outcome, though in one a search found only a part of the path. Their r²SCAN+rVV10 barriers and other energies differed by a mean 0.018 eV (under 2%), and by at most 0.05 eV but for two reaction energies (0.13 and 0.28 eV), whose searches probably found different products. The other 2 weren't compared. RPBE has no dispersion term, so can put a state that dispersion binds, as it does a large adsorbed molecule, far too high. The methods' agreement is therefore also counted without it."], "members": [{"member": "CF₄", "note": "Its own record lists a doubt.", "r²SCAN+rVV10": 3.52, "HSE06-D3(BJ)": 4.04, "rev-vdW-DF2": 3.37, "RPBE": 3.91}, {"member": "CHF₃", "note": "Its own record lists a doubt.", "r²SCAN+rVV10": 2.77, "HSE06-D3(BJ)": 3.04, "rev-vdW-DF2": 2.67, "RPBE": 3.13}, {"member": "CH₃F", "note": "Its own record lists a doubt.", "r²SCAN+rVV10": 2.67, "HSE06-D3(BJ)": 2.97, "rev-vdW-DF2": 2.58, "RPBE": 2.96}, {"member": "COF₂", "note": "Its own record lists a doubt.", "r²SCAN+rVV10": 2.02, "HSE06-D3(BJ)": 2.32, "rev-vdW-DF2": 1.99, "RPBE": 2.54}, {"member": "ClF₃", "note": "No path was found. A search for the etchant's first reaction there has a record of its own."}, {"member": "FNO", "note": "Its own record lists a doubt.", "r²SCAN+rVV10": 0.45, "HSE06-D3(BJ)": 0.58, "rev-vdW-DF2": 0.46, "RPBE": 0.72}, {"member": "F₂", "note": "No path was found. A search for the etchant's first reaction there has a record of its own."}, {"member": "HCl", "note": "Its own record lists a doubt.", "r²SCAN+rVV10": 0.95, "HSE06-D3(BJ)": 1.01, "rev-vdW-DF2": 0.95, "RPBE": 1.22}, {"member": "HF", "note": "Its own record lists a doubt.", "r²SCAN+rVV10": 1.07, "HSE06-D3(BJ)": 1.13, "rev-vdW-DF2": 1.02, "RPBE": 1.12}, {"member": "H₂O", "note": "Its own record lists a doubt.", "r²SCAN+rVV10": 1.33, "HSE06-D3(BJ)": 1.4, "rev-vdW-DF2": 1.27, "RPBE": 1.29}], "agreement": {"margin": 0.03, "all methods but RPBE": {"on_each_member's_sign": {"agree": 8, "disagree": 0}, "on_each_pair's_order": {"agree": 28, "disagree": 0}}, "all methods": {"on_each_member's_sign": {"agree": 8, "disagree": 0}, "on_each_pair's_order": {"agree": 27, "disagree": 1}}, "HSE06-D3(BJ) against r²SCAN+rVV10": {"on_each_member's_sign": {"agree": 8, "disagree": 0}, "on_each_pair's_order": {"agree": 28, "disagree": 0}, "mean_difference": 0.214, "mean_absolute_difference_as_percent_of_the_mean_size": 11.6, "mean_absolute_difference_in_changes_between_members_as_percent_of_their_mean_size": 14.6}, "rev-vdW-DF2 against r²SCAN+rVV10": {"on_each_member's_sign": {"agree": 8, "disagree": 0}, "on_each_pair's_order": {"agree": 28, "disagree": 0}, "mean_difference": -0.0587, "mean_absolute_difference_as_percent_of_the_mean_size": 3.3, "mean_absolute_difference_in_changes_between_members_as_percent_of_their_mean_size": 5.0}, "RPBE against r²SCAN+rVV10": {"on_each_member's_sign": {"agree": 8, "disagree": 0}, "on_each_pair's_order": {"agree": 27, "disagree": 1}, "mean_difference": 0.264, "mean_absolute_difference_as_percent_of_the_mean_size": 14.8, "mean_absolute_difference_in_changes_between_members_as_percent_of_their_mean_size": 16.4}}}, {"quantity": "the saddle's energy from the gas, in eV", "methods_and_checks": ["Plane-wave PAW DFT on slabs in VASP 6.6.1, with no zero-point terms. A learned potential proposed the structures, r²SCAN+rVV10 converged them, and any other method is a single point on those. Where 17 saddles from the same search were set against experiments, mostly for small molecules on silicon and metals, r²SCAN+rVV10's energy from the gas was off by 0.38 eV on average (70% of their mean size), and too low in 16. Against seven measured activation energies of eliminations from silanes, halodisilanes and germanes in the gas, r²SCAN+rVV10 with zero-point terms was off by 0.18 eV on average (8%), and missed our mark on the changes between like reactions (0.28 eV off, or about 100% of their mean size). On those molecules ωB97M-V (7%) and CCSD(T) (5%) met our marks. The highest step of one atom's removal didn't predict the measured activation energies of eight whole etches of Si and SiO₂, and missed our mark. Three of those, all by halogens or their atoms, had a stage for which no path to a stable product was found, and the other five were off by 0.8 eV on average (about 80%). These checks, and any counts of repeated searches, are from calculations in our DFT code, another code. The quickest 26 of 28 steps that were searched afresh in both codes had the same sort of outcome, though in one a search found only a part of the path. Their r²SCAN+rVV10 barriers and other energies differed by a mean 0.018 eV (under 2%), and by at most 0.05 eV but for two reaction energies (0.13 and 0.28 eV), whose searches probably found different products. The other 2 weren't compared. RPBE has no dispersion term, so can put a state that dispersion binds, as it does a large adsorbed molecule, far too high. The methods' agreement is therefore also counted without it."], "members": [{"member": "CF₄", "note": "Its own record lists a doubt.", "r²SCAN+rVV10": 3.16, "HSE06-D3(BJ)": 3.78, "rev-vdW-DF2": 3.06, "RPBE": 3.91}, {"member": "CHF₃", "note": "Its own record lists a doubt.", "r²SCAN+rVV10": 2.34, "HSE06-D3(BJ)": 2.71, "rev-vdW-DF2": 2.3, "RPBE": 3.13}, {"member": "CH₃F", "note": "Its own record lists a doubt.", "r²SCAN+rVV10": 2.23, "HSE06-D3(BJ)": 2.59, "rev-vdW-DF2": 2.17, "RPBE": 2.97}, {"member": "COF₂", "note": "Its own record lists a doubt.", "r²SCAN+rVV10": 1.55, "HSE06-D3(BJ)": 1.91, "rev-vdW-DF2": 1.57, "RPBE": 2.54}, {"member": "ClF₃", "note": "No path was found. A search for the etchant's first reaction there has a record of its own."}, {"member": "FNO", "note": "Its own record lists a doubt.", "r²SCAN+rVV10": -0.06, "HSE06-D3(BJ)": 0.29, "rev-vdW-DF2": 0.04, "RPBE": 0.72}, {"member": "F₂", "note": "No path was found. A search for the etchant's first reaction there has a record of its own."}, {"member": "HCl", "note": "Its own record lists a doubt.", "r²SCAN+rVV10": 0.6, "HSE06-D3(BJ)": 0.66, "rev-vdW-DF2": 0.63, "RPBE": 1.25}, {"member": "HF", "note": "Its own record lists a doubt.", "r²SCAN+rVV10": 0.61, "HSE06-D3(BJ)": 0.77, "rev-vdW-DF2": 0.65, "RPBE": 1.07}, {"member": "H₂O", "note": "Its own record lists a doubt.", "r²SCAN+rVV10": 0.63, "HSE06-D3(BJ)": 0.74, "rev-vdW-DF2": 0.63, "RPBE": 1.08}], "agreement": {"margin": 0.03, "all methods but RPBE": {"on_each_member's_sign": {"agree": 7, "disagree": 1}, "on_each_pair's_order": {"agree": 25, "disagree": 0, "too_close_to_tell": 3}}, "all methods": {"on_each_member's_sign": {"agree": 7, "disagree": 1}, "on_each_pair's_order": {"agree": 25, "disagree": 2, "too_close_to_tell": 1}}, "HSE06-D3(BJ) against r²SCAN+rVV10": {"on_each_member's_sign": {"agree": 7, "disagree": 1}, "on_each_pair's_order": {"agree": 25, "disagree": 0, "too_close_to_tell": 3}, "mean_difference": 0.299, "mean_absolute_difference_as_percent_of_the_mean_size": 21.4, "mean_absolute_difference_in_changes_between_members_as_percent_of_their_mean_size": 15.7}, "rev-vdW-DF2 against r²SCAN+rVV10": {"on_each_member's_sign": {"agree": 7, "disagree": 1}, "on_each_pair's_order": {"agree": 25, "disagree": 0, "too_close_to_tell": 3}, "mean_difference": -0.00125, "mean_absolute_difference_as_percent_of_the_mean_size": 3.5, "mean_absolute_difference_in_changes_between_members_as_percent_of_their_mean_size": 5.8}, "RPBE against r²SCAN+rVV10": {"on_each_member's_sign": {"agree": 7, "disagree": 1}, "on_each_pair's_order": {"agree": 25, "disagree": 0, "too_close_to_tell": 3}, "mean_difference": 0.701, "mean_absolute_difference_as_percent_of_the_mean_size": 50.2, "mean_absolute_difference_in_changes_between_members_as_percent_of_their_mean_size": 15.7}}}, {"quantity": "the adsorption energy, in eV", "methods_and_checks": ["Plane-wave PAW DFT on slabs in VASP 6.6.1, with no zero-point terms. A learned potential proposed the structures, r²SCAN+rVV10 converged them, and any other method is a single point on those. Where 17 saddles from the same search were set against experiments, mostly for small molecules on silicon and metals, r²SCAN+rVV10's energy from the gas was off by 0.38 eV on average (70% of their mean size), and too low in 16. Against seven measured activation energies of eliminations from silanes, halodisilanes and germanes in the gas, r²SCAN+rVV10 with zero-point terms was off by 0.18 eV on average (8%), and missed our mark on the changes between like reactions (0.28 eV off, or about 100% of their mean size). On those molecules ωB97M-V (7%) and CCSD(T) (5%) met our marks. The highest step of one atom's removal didn't predict the measured activation energies of eight whole etches of Si and SiO₂, and missed our mark. Three of those, all by halogens or their atoms, had a stage for which no path to a stable product was found, and the other five were off by 0.8 eV on average (about 80%). These checks, and any counts of repeated searches, are from calculations in our DFT code, another code. The quickest 26 of 28 steps that were searched afresh in both codes had the same sort of outcome, though in one a search found only a part of the path. Their r²SCAN+rVV10 barriers and other energies differed by a mean 0.018 eV (under 2%), and by at most 0.05 eV but for two reaction energies (0.13 and 0.28 eV), whose searches probably found different products. The other 2 weren't compared. RPBE has no dispersion term, so can put a state that dispersion binds, as it does a large adsorbed molecule, far too high. The methods' agreement is therefore also counted without it."], "members": [{"member": "CF₄", "note": "Its own record lists a doubt.", "r²SCAN+rVV10": -0.36, "HSE06-D3(BJ)": -0.26, "rev-vdW-DF2": -0.31, "RPBE": 0.11}, {"member": "CHF₃", "note": "Its own record lists a doubt.", "r²SCAN+rVV10": -0.43, "HSE06-D3(BJ)": -0.34, "rev-vdW-DF2": -0.37, "RPBE": 0.11}, {"member": "CH₃F", "note": "Its own record lists a doubt.", "r²SCAN+rVV10": -0.44, "HSE06-D3(BJ)": -0.38, "rev-vdW-DF2": -0.41, "RPBE": 0.01}, {"member": "COF₂", "note": "Its own record lists a doubt.", "r²SCAN+rVV10": -0.47, "HSE06-D3(BJ)": -0.41, "rev-vdW-DF2": -0.42, "RPBE": 0.0}, {"member": "ClF₃", "note": "Its own record lists a doubt. A search for the etchant's first reaction there has a record of its own.", "r²SCAN+rVV10": -1.21, "HSE06-D3(BJ)": -0.83, "rev-vdW-DF2": -1.26, "RPBE": -0.38}, {"member": "FNO", "note": "Its own record lists a doubt.", "r²SCAN+rVV10": -0.48, "HSE06-D3(BJ)": -0.29, "rev-vdW-DF2": -0.42, "RPBE": 0.1}, {"member": "HCl", "note": "Its own record lists a doubt.", "r²SCAN+rVV10": -0.35, "HSE06-D3(BJ)": -0.35, "rev-vdW-DF2": -0.32, "RPBE": 0.02}, {"member": "HF", "note": "Its own record lists a doubt.", "r²SCAN+rVV10": -0.45, "HSE06-D3(BJ)": -0.36, "rev-vdW-DF2": -0.37, "RPBE": -0.06}, {"member": "H₂O", "note": "Its own record lists a doubt.", "r²SCAN+rVV10": -0.69, "HSE06-D3(BJ)": -0.65, "rev-vdW-DF2": -0.64, "RPBE": -0.22}], "agreement": {"margin": 0.03, "all methods but RPBE": {"on_each_member's_sign": {"agree": 9, "disagree": 0}, "on_each_pair's_order": {"agree": 21, "disagree": 4, "too_close_to_tell": 11}}, "all methods": {"on_each_member's_sign": {"agree": 3, "disagree": 3, "too_close_to_tell": 3}, "on_each_pair's_order": {"agree": 19, "disagree": 7, "too_close_to_tell": 10}}, "HSE06-D3(BJ) against r²SCAN+rVV10": {"on_each_member's_sign": {"agree": 9, "disagree": 0}, "on_each_pair's_order": {"agree": 21, "disagree": 3, "too_close_to_tell": 12}, "mean_difference": 0.112, "mean_absolute_difference_as_percent_of_the_mean_size": 20.7, "mean_absolute_difference_in_changes_between_members_as_percent_of_their_mean_size": 45.6}, "rev-vdW-DF2 against r²SCAN+rVV10": {"on_each_member's_sign": {"agree": 9, "disagree": 0}, "on_each_pair's_order": {"agree": 27, "disagree": 0, "too_close_to_tell": 9}, "mean_difference": 0.04, "mean_absolute_difference_as_percent_of_the_mean_size": 9.4, "mean_absolute_difference_in_changes_between_members_as_percent_of_their_mean_size": 14.7}, "RPBE against r²SCAN+rVV10": {"on_each_member's_sign": {"agree": 3, "disagree": 3, "too_close_to_tell": 3}, "on_each_pair's_order": {"agree": 20, "disagree": 3, "too_close_to_tell": 13}, "mean_difference": 0.508, "mean_absolute_difference_as_percent_of_the_mean_size": 93.6, "mean_absolute_difference_in_changes_between_members_as_percent_of_their_mean_size": 56.8}}}, {"quantity": "the reaction energy, in eV", "methods_and_checks": ["Plane-wave PAW DFT on slabs in VASP 6.6.1, with no zero-point terms. A learned potential proposed the structures, r²SCAN+rVV10 converged them, and any other method is a single point on those. Where 17 saddles from the same search were set against experiments, mostly for small molecules on silicon and metals, r²SCAN+rVV10's energy from the gas was off by 0.38 eV on average (70% of their mean size), and too low in 16. Against seven measured activation energies of eliminations from silanes, halodisilanes and germanes in the gas, r²SCAN+rVV10 with zero-point terms was off by 0.18 eV on average (8%), and missed our mark on the changes between like reactions (0.28 eV off, or about 100% of their mean size). On those molecules ωB97M-V (7%) and CCSD(T) (5%) met our marks. The highest step of one atom's removal didn't predict the measured activation energies of eight whole etches of Si and SiO₂, and missed our mark. Three of those, all by halogens or their atoms, had a stage for which no path to a stable product was found, and the other five were off by 0.8 eV on average (about 80%). These checks, and any counts of repeated searches, are from calculations in our DFT code, another code. The quickest 26 of 28 steps that were searched afresh in both codes had the same sort of outcome, though in one a search found only a part of the path. Their r²SCAN+rVV10 barriers and other energies differed by a mean 0.018 eV (under 2%), and by at most 0.05 eV but for two reaction energies (0.13 and 0.28 eV), whose searches probably found different products. The other 2 weren't compared. RPBE has no dispersion term, so can put a state that dispersion binds, as it does a large adsorbed molecule, far too high. The methods' agreement is therefore also counted without it."], "members": [{"member": "CF₄", "note": "Its own record lists a doubt.", "r²SCAN+rVV10": -0.58, "HSE06-D3(BJ)": -0.4, "rev-vdW-DF2": -0.61, "RPBE": -0.64}, {"member": "CHF₃", "note": "Its own record lists a doubt.", "r²SCAN+rVV10": -0.59, "HSE06-D3(BJ)": -0.44, "rev-vdW-DF2": -0.62, "RPBE": -0.68}, {"member": "CH₃F", "note": "Its own record lists a doubt.", "r²SCAN+rVV10": -0.63, "HSE06-D3(BJ)": -0.56, "rev-vdW-DF2": -0.67, "RPBE": -0.83}, {"member": "COF₂", "note": "Its own record lists a doubt. It's to the lowest product found. The path's own is -0.93 eV in r²SCAN+rVV10.", "r²SCAN+rVV10": -1.0, "HSE06-D3(BJ)": -0.87, "rev-vdW-DF2": -1.0, "RPBE": -1.08}, {"member": "ClF₃", "note": "Its own record lists a doubt. A search for the etchant's first reaction there has a record of its own.", "r²SCAN+rVV10": -2.06, "HSE06-D3(BJ)": -1.91, "rev-vdW-DF2": -2.04, "RPBE": -1.97}, {"member": "FNO", "note": "Its own record lists a doubt.", "r²SCAN+rVV10": -0.79, "HSE06-D3(BJ)": -0.81, "rev-vdW-DF2": -0.75, "RPBE": -0.83}, {"member": "F₂", "note": "Its own record lists a doubt. A search for the etchant's first reaction there has a record of its own.", "r²SCAN+rVV10": -2.9, "HSE06-D3(BJ)": -2.73, "rev-vdW-DF2": -2.85, "RPBE": -3.06}, {"member": "HCl", "note": "Its own record lists a doubt.", "r²SCAN+rVV10": 0.14, "HSE06-D3(BJ)": 0.22, "rev-vdW-DF2": 0.1, "RPBE": -0.28}, {"member": "HF", "note": "Its own record lists a doubt.", "r²SCAN+rVV10": -0.42, "HSE06-D3(BJ)": -0.26, "rev-vdW-DF2": -0.39, "RPBE": -0.75}, {"member": "H₂O", "note": "Its own record lists a doubt. It's to the lowest product found. The path's own is +0.08 eV in r²SCAN+rVV10.", "r²SCAN+rVV10": -0.07, "HSE06-D3(BJ)": 0.05, "rev-vdW-DF2": -0.06, "RPBE": -0.39}], "agreement": {"margin": 0.03, "all methods but RPBE": {"on_each_member's_sign": {"agree": 9, "disagree": 1}, "on_each_pair's_order": {"agree": 44, "disagree": 0, "too_close_to_tell": 1}}, "all methods": {"on_each_member's_sign": {"agree": 8, "disagree": 2}, "on_each_pair's_order": {"agree": 41, "disagree": 2, "too_close_to_tell": 2}}, "HSE06-D3(BJ) against r²SCAN+rVV10": {"on_each_member's_sign": {"agree": 9, "disagree": 1}, "on_each_pair's_order": {"agree": 44, "disagree": 0, "too_close_to_tell": 1}, "mean_difference": 0.119, "mean_absolute_difference_as_percent_of_the_mean_size": 13.4, "mean_absolute_difference_in_changes_between_members_as_percent_of_their_mean_size": 6.7}, "rev-vdW-DF2 against r²SCAN+rVV10": {"on_each_member's_sign": {"agree": 10, "disagree": 0}, "on_each_pair's_order": {"agree": 44, "disagree": 0, "too_close_to_tell": 1}, "mean_difference": 0.001, "mean_absolute_difference_as_percent_of_the_mean_size": 3.2, "mean_absolute_difference_in_changes_between_members_as_percent_of_their_mean_size": 4.1}, "RPBE against r²SCAN+rVV10": {"on_each_member's_sign": {"agree": 9, "disagree": 1}, "on_each_pair's_order": {"agree": 41, "disagree": 2, "too_close_to_tell": 2}, "mean_difference": -0.161, "mean_absolute_difference_as_percent_of_the_mean_size": 19.5, "mean_absolute_difference_in_changes_between_members_as_percent_of_their_mean_size": 18.6}}}]}